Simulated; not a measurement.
{"series": "HfO2 with n Sc on cation sites and n Nb on cation sites, in a cell of 32 formula units, stress-free", "what_changes": "the number n", "about": "These values are gathered from the members' own records, and the series may have further members that aren't given here. A pair of members is compared in the methods that have both. The methods disagree on it if two put it in opposite orders, each by more than any stated margin, and it's otherwise too close to tell if one is within that margin. Signs are counted likewise. A percentage is null where the mean size is within the margin. Agreement between methods doesn't show that they're right.", "quantities": [{"quantity": "the monoclinic (P2₁/c) phase's energy over the polar phase's, in meV per formula unit", "methods_and_checks": ["DFT, from structures that the learned potential PET-MAD proposed. Each semilocal functional has its own relaxations, and any other method is a single point on those of r²SCAN+rVV10. The nearest checks against measurements follow, for r²SCAN+rVV10. The tetragonal phase's energy over the monoclinic's at 0 K, against the heats of that change in hot HfO2 and ZrO2: 28% too high on 2 values (mark 30%); the change is 98% off. This missed our marks. Whether the dopants with which one lab found a high remanent polarisation (Y, La, Sr, Ba, Nd, Sm and Er) favour polar over monoclinic HfO2, at 6.25%, more than those with a low one (Al, Ga, In, Mg, Co and Ni): 42 of 42 pairs go the right way. This met our marks. The order within either group wasn't tested. Which way HfO2's phases move with more Y, Sr, Ba, Mg or Ce, against experiment: 5 of 6 go the right way. This met our marks. The wrong one is Mg's."], "members": [{"member": "n = 0 (Hf32O64)", "r²SCAN+rVV10": -44.2, "r²SCAN": -61.7, "PBEsol": -60.8, "LDA": -49.6, "HSE06": -69.3, "RPA@r²SCAN": -45.1}, {"member": "n = 1 (Hf30ScNbO64)", "r²SCAN+rVV10": -44.8, "r²SCAN": -62.0, "PBEsol": -61.3, "LDA": -50.3, "HSE06": -69.6}, {"member": "n = 2 (Hf28Sc2Nb2O64)", "r²SCAN+rVV10": -44.0, "r²SCAN": -60.9, "PBEsol": -60.6, "LDA": -49.9, "HSE06": -68.5}, {"member": "n = 4 (Hf24Sc4Nb4O64)", "r²SCAN+rVV10": -43.2, "r²SCAN": -59.6, "PBEsol": -60.1, "LDA": -49.7, "HSE06": -67.8}], "agreement": {"margin": 2.0, "all methods": {"on_each_member's_sign": {"agree": 4, "disagree": 0}, "on_each_pair's_order": {"agree": 0, "disagree": 0, "too_close_to_tell": 6}}, "r²SCAN against r²SCAN+rVV10": {"on_each_member's_sign": {"agree": 4, "disagree": 0}, "on_each_pair's_order": {"agree": 0, "disagree": 0, "too_close_to_tell": 6}, "mean_difference": -17.0, "mean_absolute_difference_as_percent_of_the_mean_size": 38.6, "mean_absolute_difference_in_changes_between_members_as_percent_of_their_mean_size": null}, "PBEsol against r²SCAN+rVV10": {"on_each_member's_sign": {"agree": 4, "disagree": 0}, "on_each_pair's_order": {"agree": 0, "disagree": 0, "too_close_to_tell": 6}, "mean_difference": -16.6, "mean_absolute_difference_as_percent_of_the_mean_size": 37.8, "mean_absolute_difference_in_changes_between_members_as_percent_of_their_mean_size": null}, "LDA against r²SCAN+rVV10": {"on_each_member's_sign": {"agree": 4, "disagree": 0}, "on_each_pair's_order": {"agree": 0, "disagree": 0, "too_close_to_tell": 6}, "mean_difference": -5.82, "mean_absolute_difference_as_percent_of_the_mean_size": 13.2, "mean_absolute_difference_in_changes_between_members_as_percent_of_their_mean_size": null}, "HSE06 against r²SCAN+rVV10": {"on_each_member's_sign": {"agree": 4, "disagree": 0}, "on_each_pair's_order": {"agree": 0, "disagree": 0, "too_close_to_tell": 6}, "mean_difference": -24.7, "mean_absolute_difference_as_percent_of_the_mean_size": 56.2, "mean_absolute_difference_in_changes_between_members_as_percent_of_their_mean_size": null}}}, {"quantity": "the tetragonal (P4₂/nmc) phase's energy over the polar phase's, in meV per formula unit", "methods_and_checks": ["DFT, from structures that the learned potential PET-MAD proposed. Each semilocal functional has its own relaxations, and any other method is a single point on those of r²SCAN+rVV10. The nearest checks against measurements follow, for r²SCAN+rVV10. The tetragonal phase's energy over the monoclinic's at 0 K, against the heats of that change in hot HfO2 and ZrO2: 28% too high on 2 values (mark 30%); the change is 98% off. This missed our marks. Whether the dopants with which one lab found a high remanent polarisation (Y, La, Sr, Ba, Nd, Sm and Er) favour polar over monoclinic HfO2, at 6.25%, more than those with a low one (Al, Ga, In, Mg, Co and Ni): 42 of 42 pairs go the right way. This met our marks. The order within either group wasn't tested. Which way HfO2's phases move with more Y, Sr, Ba, Mg or Ce, against experiment: 5 of 6 go the right way. This met our marks. The wrong one is Mg's."], "members": [{"member": "n = 0 (Hf32O64)", "r²SCAN+rVV10": 81.3, "r²SCAN": 82.7, "PBEsol": 75.3, "LDA": 68.3, "HSE06": 77.2, "RPA@r²SCAN": 74.4}, {"member": "n = 1 (Hf30ScNbO64)", "note": "Its own record lists a doubt. Of the Hf and Zr that could have eight bonds in the tetragonal cell, fewer keep them in r²SCAN (47%) than in r²SCAN+rVV10 (100%). So that cell has distorted there, and part of the difference between the functionals is one of structure.", "r²SCAN+rVV10": 74.8, "PBEsol": 69.7, "LDA": 64.4, "HSE06": 69.6}, {"member": "n = 2 (Hf28Sc2Nb2O64)", "r²SCAN+rVV10": 69.5, "r²SCAN": 67.2, "PBEsol": 64.5, "LDA": 64.7, "HSE06": 61.7}, {"member": "n = 4 (Hf24Sc4Nb4O64)", "r²SCAN+rVV10": 59.0, "r²SCAN": 55.5, "PBEsol": 54.7, "LDA": 56.8, "HSE06": 49.1}]}, {"quantity": "the polar phase's gap, in eV", "methods_and_checks": ["DFT, from structures that the learned potential PET-MAD proposed. Each semilocal functional has its own relaxations, and any other method is a single point on those of r²SCAN+rVV10. The gap counts a defect's level. The nearest checks against measurements follow. The HSE06 gap, against a film of Hf0.5Zr0.5O2: 6% too high on 1 value (mark 10%). This met our marks."], "members": [{"member": "n = 0 (Hf32O64)", "r²SCAN+rVV10": 4.98, "r²SCAN": 4.98, "PBEsol": 4.38, "LDA": 4.37, "HSE06": 6.14, "G₀W₀@r²SCAN": 6.47}, {"member": "n = 1 (Hf30ScNbO64)", "r²SCAN+rVV10": 3.52, "r²SCAN": 3.53, "PBEsol": 3.12, "LDA": 3.13, "HSE06": 4.63}, {"member": "n = 2 (Hf28Sc2Nb2O64)", "r²SCAN+rVV10": 3.57, "r²SCAN": 3.58, "PBEsol": 3.16, "LDA": 3.17, "HSE06": 4.68}, {"member": "n = 4 (Hf24Sc4Nb4O64)", "r²SCAN+rVV10": 3.43, "r²SCAN": 3.45, "PBEsol": 3.03, "LDA": 3.03, "HSE06": 4.53}], "agreement": {"margin": 0.03, "all methods": {"on_each_member's_sign": {"agree": 4, "disagree": 0}, "on_each_pair's_order": {"agree": 6, "disagree": 0}}, "r²SCAN against r²SCAN+rVV10": {"on_each_member's_sign": {"agree": 4, "disagree": 0}, "on_each_pair's_order": {"agree": 6, "disagree": 0}, "mean_difference": 0.01, "mean_absolute_difference_as_percent_of_the_mean_size": 0.3, "mean_absolute_difference_in_changes_between_members_as_percent_of_their_mean_size": 1.3}, "PBEsol against r²SCAN+rVV10": {"on_each_member's_sign": {"agree": 4, "disagree": 0}, "on_each_pair's_order": {"agree": 6, "disagree": 0}, "mean_difference": -0.453, "mean_absolute_difference_as_percent_of_the_mean_size": 11.7, "mean_absolute_difference_in_changes_between_members_as_percent_of_their_mean_size": 13.0}, "LDA against r²SCAN+rVV10": {"on_each_member's_sign": {"agree": 4, "disagree": 0}, "on_each_pair's_order": {"agree": 6, "disagree": 0}, "mean_difference": -0.45, "mean_absolute_difference_as_percent_of_the_mean_size": 11.6, "mean_absolute_difference_in_changes_between_members_as_percent_of_their_mean_size": 14.0}, "HSE06 against r²SCAN+rVV10": {"on_each_member's_sign": {"agree": 4, "disagree": 0}, "on_each_pair's_order": {"agree": 6, "disagree": 0}, "mean_difference": 1.12, "mean_absolute_difference_as_percent_of_the_mean_size": 28.9, "mean_absolute_difference_in_changes_between_members_as_percent_of_their_mean_size": 3.8}}}, {"quantity": "the barrier to uniform reversal by the tetragonal structure, in meV per formula unit", "methods_and_checks": ["DFT, from structures that the learned potential PET-MAD proposed. Each semilocal functional has its own relaxations, and any other method is a single point on those of r²SCAN+rVV10. A barrier is its top over the starting state, so it leaves out the larger climb from any lower structure on the way. Barriers have no measured values. The nearest checks against measurements follow, for r²SCAN+rVV10. The steepest slope of a uniform reversal's energy against its polarisation, on the route where it's least, against the coercive fields along c of (111) HfO2 films with Ce, Y or Zr: 7.7 times as large on 5 values (mark 50%). This missed our marks. Films switch by nuclei and moving walls."], "members": [{"member": "n = 0 (Hf32O64)", "r²SCAN+rVV10": 85.6, "r²SCAN": 84.6, "PBEsol": 79.8, "LDA": 78.9, "HSE06": 80.2, "RPA@r²SCAN": 83.9}, {"member": "n = 1 (Hf30ScNbO64)", "r²SCAN+rVV10": 80.2, "r²SCAN": 82.5, "PBEsol": 75.2, "LDA": 75.6, "HSE06": 73.5}, {"member": "n = 2 (Hf28Sc2Nb2O64)", "r²SCAN+rVV10": 78.4, "r²SCAN": 75.8, "PBEsol": 74.5, "LDA": 75.7, "HSE06": 70.1}, {"member": "n = 4 (Hf24Sc4Nb4O64)", "r²SCAN+rVV10": 74.3, "r²SCAN": 70.2, "PBEsol": 71.2, "LDA": 74.5, "HSE06": 65.5}], "agreement": {"margin": 2.0, "all methods": {"on_each_member's_sign": {"agree": 4, "disagree": 0}, "on_each_pair's_order": {"agree": 3, "disagree": 0, "too_close_to_tell": 3}}, "r²SCAN against r²SCAN+rVV10": {"on_each_member's_sign": {"agree": 4, "disagree": 0}, "on_each_pair's_order": {"agree": 5, "disagree": 0, "too_close_to_tell": 1}, "mean_difference": -1.35, "mean_absolute_difference_as_percent_of_the_mean_size": 3.1, "mean_absolute_difference_in_changes_between_members_as_percent_of_their_mean_size": 58.3}, "PBEsol against r²SCAN+rVV10": {"on_each_member's_sign": {"agree": 4, "disagree": 0}, "on_each_pair's_order": {"agree": 5, "disagree": 0, "too_close_to_tell": 1}, "mean_difference": -4.45, "mean_absolute_difference_as_percent_of_the_mean_size": 5.6, "mean_absolute_difference_in_changes_between_members_as_percent_of_their_mean_size": 25.8}, "LDA against r²SCAN+rVV10": {"on_each_member's_sign": {"agree": 4, "disagree": 0}, "on_each_pair's_order": {"agree": 3, "disagree": 0, "too_close_to_tell": 3}, "mean_difference": -3.45, "mean_absolute_difference_as_percent_of_the_mean_size": 4.5, "mean_absolute_difference_in_changes_between_members_as_percent_of_their_mean_size": 63.3}, "HSE06 against r²SCAN+rVV10": {"on_each_member's_sign": {"agree": 4, "disagree": 0}, "on_each_pair's_order": {"agree": 5, "disagree": 0, "too_close_to_tell": 1}, "mean_difference": -7.3, "mean_absolute_difference_as_percent_of_the_mean_size": 9.2, "mean_absolute_difference_in_changes_between_members_as_percent_of_their_mean_size": 33.1}}}, {"quantity": "the barrier to uniform reversal across the cation planes, in meV per formula unit", "methods_and_checks": ["DFT, from structures that the learned potential PET-MAD proposed. Each semilocal functional has its own relaxations, and any other method is a single point on those of r²SCAN+rVV10. A barrier is its top over the starting state, so it leaves out the larger climb from any lower structure on the way. Barriers have no measured values. The nearest checks against measurements follow, for r²SCAN+rVV10. The steepest slope of a uniform reversal's energy against its polarisation, on the route where it's least, against the coercive fields along c of (111) HfO2 films with Ce, Y or Zr: 7.7 times as large on 5 values (mark 50%). This missed our marks. Films switch by nuclei and moving walls."], "members": [{"member": "n = 0 (Hf32O64)", "r²SCAN+rVV10": 167.7, "r²SCAN": 182.0, "PBEsol": 170.5, "LDA": 166.2, "HSE06": 200.1, "RPA@r²SCAN": 180.2}, {"member": "n = 1 (Hf30ScNbO64)", "r²SCAN+rVV10": 164.0, "r²SCAN": 177.7, "PBEsol": 166.4, "LDA": 162.7, "HSE06": 195.4}, {"member": "n = 2 (Hf28Sc2Nb2O64)", "r²SCAN+rVV10": 156.7, "r²SCAN": 169.5, "PBEsol": 158.3, "LDA": 155.3, "HSE06": 186.0}, {"member": "n = 4 (Hf24Sc4Nb4O64)", "r²SCAN+rVV10": 147.6, "r²SCAN": 159.0, "PBEsol": 147.7, "LDA": 146.1, "HSE06": 174.1}], "agreement": {"margin": 2.0, "all methods": {"on_each_member's_sign": {"agree": 4, "disagree": 0}, "on_each_pair's_order": {"agree": 6, "disagree": 0}}, "r²SCAN against r²SCAN+rVV10": {"on_each_member's_sign": {"agree": 4, "disagree": 0}, "on_each_pair's_order": {"agree": 6, "disagree": 0}, "mean_difference": 13.1, "mean_absolute_difference_as_percent_of_the_mean_size": 8.2, "mean_absolute_difference_in_changes_between_members_as_percent_of_their_mean_size": 14.2}, "PBEsol against r²SCAN+rVV10": {"on_each_member's_sign": {"agree": 4, "disagree": 0}, "on_each_pair's_order": {"agree": 6, "disagree": 0}, "mean_difference": 1.73, "mean_absolute_difference_as_percent_of_the_mean_size": 1.1, "mean_absolute_difference_in_changes_between_members_as_percent_of_their_mean_size": 13.2}, "LDA against r²SCAN+rVV10": {"on_each_member's_sign": {"agree": 4, "disagree": 0}, "on_each_pair's_order": {"agree": 6, "disagree": 0}, "mean_difference": -1.42, "mean_absolute_difference_as_percent_of_the_mean_size": 0.9, "mean_absolute_difference_in_changes_between_members_as_percent_of_their_mean_size": 1.0}, "HSE06 against r²SCAN+rVV10": {"on_each_member's_sign": {"agree": 4, "disagree": 0}, "on_each_pair's_order": {"agree": 6, "disagree": 0}, "mean_difference": 29.9, "mean_absolute_difference_as_percent_of_the_mean_size": 18.8, "mean_absolute_difference_in_changes_between_members_as_percent_of_their_mean_size": 29.3}}}, {"quantity": "the barrier on the lowest free path found, in meV per formula unit", "methods_and_checks": ["DFT, from structures that the learned potential PET-MAD proposed. Each semilocal functional has its own relaxations, and any other method is a single point on those of r²SCAN+rVV10. A barrier is its top over the starting state, so it leaves out the larger climb from any lower structure on the way. On a free path the rows of atoms needn't reverse in step, so its barrier depends on the cell's size. The main method is r²SCAN+rVV10. The other methods have only the saddle that is highest in the main one. Barriers have no measured values. The nearest checks against measurements follow, for r²SCAN+rVV10. The steepest slope of a uniform reversal's energy against its polarisation, on the route where it's least, against the coercive fields along c of (111) HfO2 films with Ce, Y or Zr: 7.7 times as large on 5 values (mark 50%). This missed our marks. Films switch by nuclei and moving walls."], "members": [{"member": "n = 0 (Hf32O64)", "r²SCAN+rVV10": 60.9, "r²SCAN": 65.4, "PBEsol": 60.0, "LDA": 59.7}, {"member": "n = 1 (Hf30ScNbO64)", "r²SCAN+rVV10": 57.6, "r²SCAN": 61.9, "PBEsol": 56.6, "LDA": 56.4}, {"member": "n = 2 (Hf28Sc2Nb2O64)", "note": "Its own record lists a doubt. In r²SCAN no saddle was found near the free path's top, so it has no value there.", "r²SCAN+rVV10": 54.5, "PBEsol": 53.9, "LDA": 53.4}, {"member": "n = 4 (Hf24Sc4Nb4O64)", "r²SCAN+rVV10": 51.7, "PBEsol": 51.2, "LDA": 51.4}]}, {"quantity": "the polarisation that reverses by the tetragonal structure, in μC/cm²", "methods_and_checks": ["DFT, from structures that the learned potential PET-MAD proposed. Each semilocal functional has its own relaxations, and any other method is a single point on those of r²SCAN+rVV10. The nearest checks against measurements follow, for r²SCAN+rVV10. The polarisation by the tetragonal route, against spontaneous ones inferred from Y-doped HfO2 films: 12% off on 3 values (mark 20%). This met our marks. That polarisation, against √3 times the remanent one of (111) HfO2 films with Ce, Y or Zr: 2.1 times as large on 5 values (mark 20%); the changes are 46% off; 2 of 2 go the right way. This missed our marks. A remanent value counts only the part of a film that is polar and switches."], "members": [{"member": "n = 0 (Hf32O64)", "r²SCAN+rVV10": 53.9, "r²SCAN": 52.2, "PBEsol": 54.4, "LDA": 56.9}, {"member": "n = 1 (Hf30ScNbO64)", "r²SCAN+rVV10": 54.0, "r²SCAN": 52.2, "PBEsol": 54.6, "LDA": 57.1}, {"member": "n = 2 (Hf28Sc2Nb2O64)", "r²SCAN+rVV10": 54.5, "r²SCAN": 52.6, "PBEsol": 55.1, "LDA": 57.6}, {"member": "n = 4 (Hf24Sc4Nb4O64)", "r²SCAN+rVV10": 55.4, "r²SCAN": 52.9, "LDA": 58.5}]}, {"quantity": "the polarisation that reverses across the cation planes, in μC/cm²", "methods_and_checks": ["DFT, from structures that the learned potential PET-MAD proposed. Each semilocal functional has its own relaxations, and any other method is a single point on those of r²SCAN+rVV10. The nearest checks against measurements follow, for r²SCAN+rVV10. The polarisation by the tetragonal route, against spontaneous ones inferred from Y-doped HfO2 films: 12% off on 3 values (mark 20%). This met our marks. That polarisation, against √3 times the remanent one of (111) HfO2 films with Ce, Y or Zr: 2.1 times as large on 5 values (mark 20%); the changes are 46% off; 2 of 2 go the right way. This missed our marks. A remanent value counts only the part of a film that is polar and switches."], "members": [{"member": "n = 0 (Hf32O64)", "r²SCAN+rVV10": 68.2, "r²SCAN": 69.3, "PBEsol": 67.7, "LDA": 67.4}, {"member": "n = 1 (Hf30ScNbO64)", "r²SCAN+rVV10": 68.3, "r²SCAN": 69.4, "PBEsol": 67.8, "LDA": 67.4}, {"member": "n = 2 (Hf28Sc2Nb2O64)", "r²SCAN+rVV10": 68.1, "r²SCAN": 69.3, "PBEsol": 67.7, "LDA": 67.2}, {"member": "n = 4 (Hf24Sc4Nb4O64)", "r²SCAN+rVV10": 67.6, "r²SCAN": 69.4, "PBEsol": 67.5, "LDA": 66.9}], "agreement": {"margin": 0.3, "all methods": {"on_each_member's_sign": {"agree": 4, "disagree": 0}, "on_each_pair's_order": {"agree": 0, "disagree": 0, "too_close_to_tell": 6}}, "r²SCAN against r²SCAN+rVV10": {"on_each_member's_sign": {"agree": 4, "disagree": 0}, "on_each_pair's_order": {"agree": 0, "disagree": 0, "too_close_to_tell": 6}, "mean_difference": 1.3, "mean_absolute_difference_as_percent_of_the_mean_size": 1.9, "mean_absolute_difference_in_changes_between_members_as_percent_of_their_mean_size": 100.0}, "PBEsol against r²SCAN+rVV10": {"on_each_member's_sign": {"agree": 4, "disagree": 0}, "on_each_pair's_order": {"agree": 0, "disagree": 0, "too_close_to_tell": 6}, "mean_difference": -0.375, "mean_absolute_difference_as_percent_of_the_mean_size": 0.6, "mean_absolute_difference_in_changes_between_members_as_percent_of_their_mean_size": 59.1}, "LDA against r²SCAN+rVV10": {"on_each_member's_sign": {"agree": 4, "disagree": 0}, "on_each_pair's_order": {"agree": 2, "disagree": 0, "too_close_to_tell": 4}, "mean_difference": -0.825, "mean_absolute_difference_as_percent_of_the_mean_size": 1.2, "mean_absolute_difference_in_changes_between_members_as_percent_of_their_mean_size": 31.8}}}]}